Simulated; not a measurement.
{"fragment": "CH3CH2I", "formula": "C2H5I", "face": "W(110)", "about": "Part of a network of reactions for the thermal atomic layer deposition of W on itself. The slab was cut from the crystal at rev-vdW-DF2's lattice (a = 3.172 Å), and is 6.7 Å thick, with its lowest 50% of atoms held. In rev-vdW-DF2's tests of this slab with Cl, CO and an adatom, a finer k-mesh than the energies' moved an energy of adsorption by up to 0.04 eV (2.1%), a wider cell (where the site was the same) by 0.010 eV (0.5%), and more held layers by 0.02 eV (0.8%), where the percentages are of those energies' mean size.", "method": "Plane-wave PAW DFT. rev-vdW-DF2 made the structures and vibrations, from starts that learned potentials proposed, and r²SCAN+rVV10, optB88-vdW and RPBE are single points on those structures. optB88-vdW is close kin to rev-vdW-DF2, so their agreement shows little, and RPBE has no dispersion, so it binds large fragments too weakly. A star marks what is adsorbed. Each fragment is alone in its cell on a clean face, where a film that grows is crowded and rough. Energies are electronic, with no zero-point energy unless they say so. The slab is W64, with its lowest 32 atoms held, in a cell of 1.14 nm² by 25 Å, with a dipole correction. Its k-mesh is 3×3 for structures and 3×3 for energies, which are extrapolated from a Gaussian smearing of 0.2 eV. Each energy had a search for lower electronic states. rev-vdW-DF2's also tested for a magnet, and the other methods have spin only where it found one. Free molecules and solids were relaxed in rev-vdW-DF2 too, in cells and meshes of their own, and each method has one cutoff for them and the slab. Atoms count as bonded within 1.22 times the sum of their covalent radii plus 0.1 Å, and hollows of different stacking aren't told apart. Wavenumbers are with the slab held still, so by the reduced mass the stretch of a bond to one of its atoms is too low, by up to about half where that atom is much the lighter.", "search": "The learned potential PET-MAD relaxed 112 starts, which were made by docking it at random sites. It then tried 64 changes to the lowest. Another learned potential relaxed 144 more starts. DFT relaxed 5 of the proposed structures.", "known_errors": ["Against 9 binding energies of H, O and small molecules on Ru, Rh and Ir, derived from measurements, the mean absolute error was 0.33 eV (29% of the mean size) in rev-vdW-DF2, 0.49 (43%) in r²SCAN+rVV10, 0.33 (29%) in optB88-vdW and 0.29 (25%) in RPBE. In rev-vdW-DF2, all of them were too strong. RPBE's error is mostly that of NH₃ and two alkanes, which it binds too weakly or not at all. In rev-vdW-DF2, 7 differences between them of over 0.2 eV (0.61 on average) were 25% off, and 100% had the right sign. So rev-vdW-DF2 missed our pass mark (0.2 eV and 25%, with differences under 50% off and 85% right in sign). Trends between faces are barely tested. No measured case had a halogen, a precursor or a large ligand, or was on Mo or a compound.", "A random 75 early fragments were searched again, about three times as hard and from another seed. In rev-vdW-DF2 that found a state over 0.1 eV lower (3% of a mean formation energy) in 6 of them, by at most 0.8 eV. The larger ones among them had had about 50 to 65 starts on PET-MAD, where later ones have 112."], "adsorption_energy_eV": {"reaction": "CH3CH2I(g) → CH3CH2I*", "rev-vdW-DF2": -1.35, "r²SCAN+rVV10": -1.56, "optB88-vdW": -1.32, "RPBE": -0.52, "range": "1.04 eV, 88% of their mean size (0.24 eV without RPBE)", "signs": "agree"}, "formation_energy_eV": {"reaction": "2 CH4(g) + HI(g) → CH3CH2I* + 2 H2(g)", "rev-vdW-DF2": -0.12, "r²SCAN+rVV10": -0.17, "optB88-vdW": -0.12, "RPBE": 0.95, "range": "1.12 eV, 329% of their mean size (0.05 eV without RPBE)", "signs": "differ, but only by RPBE's"}, "desorption": {"about": "Whole, by detailed balance with an ideal gas, assuming that every collision sticks with no barrier, on 15 sites a nm². It may react sooner. The adsorbate's atoms vibrate harmonically on a rigid slab, with imaginary modes and those under 50 cm⁻¹ raised to that, which understates the entropy of what is loosely bound.", "°C": [200, 300, 400], "rev-vdW-DF2_zero_point_change_on_adsorbing_eV": -0.02, "free_energy_of_adsorption_at_10_Pa_eV": {"rev-vdW-DF2": [-0.14, 0.1, 0.34], "r²SCAN+rVV10": [-0.35, -0.11, 0.13], "optB88-vdW": [-0.12, 0.12, 0.36], "RPBE": [0.69, 0.93, 1.17]}, "log10_rate_constant_per_s": {"rev-vdW-DF2": [2.3, 4.7, 6.3], "r²SCAN+rVV10": [0.1, 2.8, 4.7], "optB88-vdW": [2.5, 4.9, 6.5], "RPBE": [11.2, 12.0, 12.5], "range": [11.1, 9.2, 7.8], "range_without_RPBE": [2.4, 2.1, 1.8]}}, "in_rev-vdW-DF2": {"bonded": "I to 2 W", "bonds_to_the_slab_Å": {"I8–W(s)": [2.83, 2.83]}, "own_bonds_Å": {"C1–H2": 1.1, "C1–H3": 1.1, "C1–H4": 1.1, "C1–C5": 1.5, "C5–H6": 1.1, "C5–H7": 1.1, "C5–I8": 2.29}, "bader_charge_e": -0.04, "bader_charges_e": {"C1": 0.03, "H2": 0.01, "H3": 0.01, "H4": 0.02, "C5": -0.14, "H6": 0.03, "H7": 0.03, "I8": -0.03}, "work_function_eV": {"clean": 5.02, "with_it": 4.11}, "d_band_centre_of_the_bonded_atoms_when_clean_eV": 0.0, "largest_move_of_a_slab_atom_Å": 0.06, "wavenumbers_cm-1": "37 42 62 71 103 119 214 233 365 694 891 921 1025 1119 1188 1352 1397 1417 1423 2898 2936 2957 3004 3037", "structure_Å": "C1 0.00 0.00 3.90; H2 -0.60 0.06 2.98; H3 -0.49 -0.71 4.59; H4 -0.02 1.00 4.37; C5 1.42 -0.39 3.61; H6 1.94 0.28 2.90; H7 2.05 -0.58 4.49; I8 1.51 -2.38 2.49; W(s) 0.10 -2.12 0.05; W(s) 2.91 -2.15 0.04"}, "run_times": ["a search for a fragment's poses with the learned potential PET-MAD (72 atoms): 227 s on 16 vCPUs (AMD EPYC).", "relaxations with a learned potential, and not DFT (72 atoms): 29 s on one shared H100.", "rev-vdW-DF2 relaxation of a slab, 6 runs (64 to 72 atoms): 78 to 1,293 s each on 16 vCPUs (AMD EPYC, Intel Xeon).", "rev-vdW-DF2 single point on a slab, with a search for lower electronic states, 3 runs (64 to 72 atoms): 122 to 356 s each on 16 vCPUs (AMD EPYC, Intel Xeon).", "r²SCAN+rVV10 single point on a slab, with a search for lower electronic states, 2 runs (64 to 72 atoms): 151 to 475 s each on 16 vCPUs (AMD EPYC, Intel Xeon).", "optB88-vdW single point on a slab, with a search for lower electronic states, 2 runs (64 to 72 atoms): 45 to 73 s each on 16 vCPUs (AMD EPYC, Intel Xeon).", "RPBE single point on a slab, with a search for lower electronic states, 2 runs (64 to 72 atoms): 29 to 103 s each on 16 vCPUs (AMD EPYC).", "rev-vdW-DF2 force constants of an adsorbate by finite differences in the DFT code, 2 runs (72 atoms): 1,036 to 1,455 s each on 16 vCPUs (AMD EPYC, Intel Xeon)."]}